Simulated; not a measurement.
{"formula": "Li2NpBr6", "space_group": "P-31c", "property": "refractive index and optical absorption", "method": {"name": "r²SCAN+rVV10 by independent particles, moved to HSE06's gap, without excitons, local fields, phonons or spin–orbit coupling", "program": "dft", "known_error": "We have no test on magnets, and in our tests on 54 other crystals with direct gaps over 1.2 eV, it missed the refractive index measured below the gap by 3% on average."}, "notes": ["Spin–orbit coupling, which is left out, splits a partly filled f shell, and may change the gap and this spectrum markedly.", "The onsets share the error of HSE06's gap. We have no test on such magnets, and in our tests on four magnetic dioxides of actinides HSE06 missed the measured gap by 0.3 eV on average.", "The remaining notes are on the crystal's structure and ground state.", "A partly filled 5f shell has several states in r²SCAN, and a calculation can end in one that is up to 0.1 eV per atom above the lowest, with another gap and another ranking of the magnetic orders.", "The ground state's moments on neptunium are the spins alone, without the orbital moments that spin–orbit coupling brings. The real moments on neptunium, and their order, may be quite different, or they may vanish.", "r²SCAN puts the filled 5f levels of neptunium too high and the empty ones too low, so the real gap may be much wider than r²SCAN's, as it was by 1.5 to 2 eV in our tests of three dioxides.", "With spin–orbit coupling a gap in r²SCAN+rVV10 is usually too narrow, so it needn't be nearer the real one than the gap without.", "r²SCAN+rVV10 can choose the wrong magnetic order, or give one to a crystal that really has none."], "structure": {"cell": {"a": 6.819, "c": 12.576}, "sites": [["Li", "2a", 0, 0, 0.25], ["Li", "2c", "1/3", "2/3", 0.25], ["Np", "2d", "2/3", "1/3", 0.25], ["Br", "12i", -0.0026, 0.3305, 0.627]], "relaxed_in": "r²SCAN+rVV10", "starting_structure": "a guess, made by putting other elements into another crystal's structure, and relaxing or resizing it with learned potentials"}, "values": {"refractive_index_at_long_wavelengths": 1.9, "electronic_permittivity": 3.6, "refractive_index_at_589_nm": 1.95, "refractive_index_at_589_nm_by_polarisation": {"across c": 1.97, "along c": 1.92}, "birefringence_at_long_wavelengths": 0.04, "birefringence_at_589_nm": 0.046, "abbe_number": 22, "onset_of_direct_absorption_at_1_per_μm_eV": 3.25, "onset_above_band_gap_eV": 0.1, "onset_of_direct_absorption_at_10_per_μm_eV": 3.98, "direct_absorption_at_589_nm_per_μm": 0, "efficiency_of_an_ideal_solar_cell_0.5_μm_thick_by_direct_absorption_percent": 1.4}, "ground_state": {"method": "r²SCAN+rVV10", "program": "dft", "energy_above_hull_meV_per_atom": 0, "magnetic_order": "antiferromagnetic"}, "notes_on_the_results": {"notes": ["Every transition is moved up by 1.47 eV, which makes the least direct gap 3.21 eV, as in HSE06. The band gap in HSE06 is 3.16 eV, and without phonons nothing is absorbed between the two.", "The transition across r²SCAN+rVV10's least direct gap is forbidden or nearly so: its Kane energy 2|p|²/m is under 0.01 eV. The first transition at that point whose mean Kane energy is 1 eV or more lies 2.67 eV higher.", "The polarisations' onsets lie close together: their spread, from where one reaches 1 per μm to where all do, is 0.08 eV.", "Up to 10 eV, the mean ε₂, smoothed by 0.1 eV, has peaks of 1.4 at 4.1 eV, 1.9 at 5.0 eV, 4.3 at 6.1 eV and 3.5 at 7.7 eV.", "Sunlight (AM1.5G) offers 1.2 mA/cm² above the band gap of 3.16 eV, of which a film 500 nm thick on a mirror, with no reflection at its front, absorbs 0.6 by direct transitions. With only the radiative loss of a perfect absorber with that gap, a film's efficiency would be 1.4%.", "In a magnet one shift for all transitions is crude, and those within an ion's own shell, which colour many such crystals, are missing. Local fields would lower the index and the absorption most for light polarised perpendicular to its layers. In our tests on four layered semiconductors, that index less the one within the layers was 0.2 to 0.6 too high, so a large birefringence may be half the real one, and a small one many times too small or of the wrong sign. With Np, spin–orbit coupling could lower the edge by anything from almost nothing to about 1.2 eV, and no value from this spectrum is corrected for that. If p, d or f levels of Np form a band edge, spin–orbit coupling mixes them, which can brighten a weak or forbidden transition, though not one that parity forbids. r²SCAN+rVV10 misplaces the f levels of Np, so the transitions from or to them are unreliable."]}, "run_times": {"this_property": ["HSE06 single point with band energies, 2 runs (36 atoms, 9 k-points, bands at 5 k-points, spin-polarised): 8.8 to 9.2 min each on 32 vCPUs (Intel Xeon).", "PBEsol+U single point, 2 runs (36 atoms, 9 k-points, spin-polarised): 83 to 88 s each on 4 vCPUs (Intel Xeon).", "PBEsol+U single point (36 atoms, 9 k-points, spin-polarised): 2.0 min on 16 vCPUs (Intel Xeon).", "PBEsol+U search for the lowest filling of the orbitals (36 atoms, 9 k-points, spin-polarised, light settings): 9.2 min on 16 vCPUs (Intel Xeon).", "r²SCAN+rVV10 single point with independent-particle optics, 2 runs (36 atoms, 48 k-points, spin-polarised): 9.8 min (1 k-point for the optics, 113 empty bands) and 49 min (227 empty bands, k·p interpolation between the k-points) on 16 vCPUs (Intel Xeon).", "Together these used 28 vCPU-hours."]}}